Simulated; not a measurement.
{"formula": "Rb2SbB3O8", "space_group": "P2_1/c", "property": "relaxed structure and formation energy", "method": {"name": "r²SCAN", "program": "dft", "known_error": "On oxides and halides in our tests, it missed measured formation enthalpies by 0.07 eV per atom and volumes by 1% on average. Its competing phases and elements may have used any of our builds. Put on one zero, their energies agreed within 0.13 meV per atom in nine of ten, but about one magnetic run in fifty ended in another state."}, "notes": ["A learned potential took the relaxation's first steps, and DFT finished it. No distortion of lower symmetry was looked for, except any that an order of spins or orbitals brings, so the crystal may be unstable against one.", "The values with spin–orbit coupling rest on a further run, with no atom moved. All the others leave it out.", "The hull is built from a list of measured and predicted phases of these elements, in the same method. Most of those were relaxed by a learned potential and then loosely by DFT, which in a few left the potential's cell as it was.", "A label such as Rb1 counts that element's sites, in the structure's order.", "The formation energy is relative to bcc Rb, rhombohedral Sb, α-rhombohedral B and O₂ molecules.", "Our list of phases has no other structure of this formula, so none was compared.", "The gap in r²SCAN is typically 20 to 30% too narrow, by our tests."], "values": {"formation_energy_eV_per_atom": -2.302, "energy_above_hull_meV_per_atom": 0, "cohesive_energy_eV_per_atom": 5.54, "band_gap_eV": 4.51, "gap_is_direct": false, "least_direct_gap_eV": 4.58, "density_g_per_cm3": 4.01, "volume_Å3_per_atom": 13.4, "magnetic_order": "none", "formation_energy_with_spin_orbit_eV_per_atom": -2.299, "band_gap_with_spin_orbit_eV": 4.51, "least_direct_gap_with_spin_orbit_eV": 4.59, "dimensions_of_bonding": 3, "is_polar": false, "nearest_neighbours_Å": {"B–O": 1.36, "Sb–O": 1.94, "Rb–O": 2.72}, "neighbours": {"Rb1": "7 O at 2.72 to 3.14 Å [2 more O at 3.35 to 3.44 Å]", "Rb2": "8 O at 2.76 to 3.32 Å [1 more O at 3.44 Å]", "Sb": "6 O at 1.94 to 2.02 Å [SbO₆ octahedron, angles 87 to 93°]", "B1": "4 O at 1.46 to 1.49 Å", "B2 and B3": "3 O at 1.36 to 1.39 Å", "O1": "2 B at 1.36 and 1.49 Å (130° apart) and 2 Rb at 2.76 and 3.14 Å", "O2 and O4": "1 B at 1.37 to 1.47 Å, 1 Sb at 1.94 to 2.00 Å (B–O–Sb 132 to 150°) and 1 Rb at 2.82 to 2.97 Å", "O3": "2 B at 1.37 and 1.48 Å (130° apart) and 2 Rb at 2.72 and 2.97 Å", "O5": "1 B at 1.46 Å, 1 Sb at 1.94 Å (B–O–Sb 130°) and 2 Rb at 2.73 and 3.27 Å", "O6, O7 and O8": "1 B at 1.38 to 1.39 Å, 1 Sb at 1.99 to 2.02 Å (B–O–Sb 122 to 129°) and 2 Rb at 2.85 to 3.03 Å"}, "shortest_distances_of_other_pairs_Å": {"Rb–B": 3.32, "Rb–Rb": 3.62, "Rb–Sb": 3.97}, "lowest_mixture_of_other_formulas": [{"formula": "Rb2B4O7", "space_group": "P-1", "share_of_atoms": 0.696, "formation_energy_eV_per_atom": -2.558, "structure_is_from": "the Materials Project"}, {"formula": "Rb2Sb4O11", "space_group": "C2/m", "share_of_atoms": 0.304, "formation_energy_eV_per_atom": -1.681, "structure_is_from": "the Materials Project"}], "energy_above_that_mixture_meV_per_atom": -10}, "measured": ["Measured at an unlisted temperature: a = 5.938 Å, b = 11.293 Å, c = 11.318 Å and β = 103.75° (Yan et al., CrystEngComm, 2016; COD 7224084). The relaxed volume is 1.8% larger. In the measured cell, the relaxed fractional coordinates put every atom within 0.06 Å of its measured place.", "Measured: volume 13.16 Å³/atom (293 K, diffraction)."], "structure": {"cell": {"a": 5.97, "b": 11.368, "c": 11.376, "beta": 103.67}, "sites": [["Rb", "4e", 0.2103, 0.0995, 0.416], ["Rb", "4e", 0.2504, 0.0977, 0.0175], ["Sb", "4e", 0.3695, 0.6902, 0.7193], ["B", "4e", 0.0989, 0.1666, 0.7073], ["B", "4e", 0.2423, 0.7405, 0.4468], ["B", "4e", 0.3332, 0.5237, 0.2046], ["O", "4e", 0.0155, 0.736, 0.9015], ["O", "4e", 0.0479, 0.6526, 0.7068], ["O", "4e", 0.1507, 0.0499, 0.6631], ["O", "4e", 0.2907, 0.641, 0.1806], ["O", "4e", 0.3094, 0.2276, 0.7701], ["O", "4e", 0.3078, 0.6614, 0.5416], ["O", "4e", 0.4159, 0.7153, 0.8979], ["O", "4e", 0.4506, 0.5175, 0.7403]], "relaxed_in": "r²SCAN", "before_relaxation": {"source": "a measured one from the Crystallography Open Database", "space_group": "P2_1/c", "cell": {"a": 5.938, "b": 11.293, "c": 11.318, "beta": 103.75}, "sites": [["Rb", "4e", 0.2115, 0.0995, 0.4176], ["Rb", "4e", 0.2474, 0.0972, 0.019], ["Sb", "4e", 0.3709, 0.691, 0.7179], ["B", "4e", 0.0959, 0.1654, 0.7093], ["B", "4e", 0.2431, 0.7408, 0.4451], ["B", "4e", 0.3321, 0.5236, 0.2049], ["O", "4e", 0.018, 0.7345, 0.9015], ["O", "4e", 0.0499, 0.6548, 0.7051], ["O", "4e", 0.1473, 0.0485, 0.6672], ["O", "4e", 0.2951, 0.6412, 0.1786], ["O", "4e", 0.3089, 0.2277, 0.771], ["O", "4e", 0.3112, 0.6615, 0.5412], ["O", "4e", 0.4168, 0.7168, 0.8948], ["O", "4e", 0.45, 0.5188, 0.7411]]}}, "notes_on_the_results": {"notes": ["Through its 6 O, Sb shares corners with 6 B. Through its 4 O, B1 shares corners with 2 Sb and 2 B (B–O–B 130°). Through their 3 O, B2 and B3 each share corners with 2 Sb and 1 B (B–O–B 130°). That count leaves out Rb.", "The relaxed crystal is itself among the listed phases, and the Materials Project or the COD lists a sample in its space group.", "No moments survive from a start with parallel spins.", "The band gap is indirect, from the zone-boundary point k = (0.5, 0, 0) to Γ. The least direct gap lies at Γ. Here k is in the reciprocal axes of the conventional cell."]}, "run_times": {"relaxation_and_ground_state": ["The learned potential PET-MAD, first guess at the structure, which DFT may not use (56 atoms): 15 s on 4 vCPUs (Intel Xeon).", "r²SCAN single point, 3 runs (56 atoms): from 8 s (12 k-points) to 23 s (56 k-points) on 16 vCPUs (AMD EPYC), summing to 51 s.", "r²SCAN relaxation (56 atoms, 16 k-points, 6 steps): 18 s on 16 vCPUs (AMD EPYC).", "r²SCAN single point with band energies, 3 runs (56 atoms, 16 k-points): from 13 s (bands at 10 k-points) to 47 s (bands at 63 k-points) on 16 vCPUs (AMD EPYC), summing to 84 s.", "r²SCAN+SOC single point with band energies (56 atoms, 12 k-points, bands at 13 k-points): 51 s on 16 vCPUs (AMD EPYC).", "Together these used 55 vCPU-minutes."]}}